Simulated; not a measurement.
{"formula": "CeCoGeH", "space_group": "P4/nmm", "property": "magnetocrystalline anisotropy and orbital moments", "method": {"name": "r²SCAN with spin–orbit coupling, by second variation with a local stand-in for r²SCAN's exchange–correlation kernel in the spins' response", "program": "dft", "known_error": "Our tests hardly cover such a crystal, and so don't give its error."}, "notes": ["None of the figures below is given as a value, since its Ce has a 4f moment, which semilocal functionals spread into a band, so that in our tests on CeRh₃B₂ and CePd₂Al₃, of three such metals, PBE's easy direction was wrong.", "The finest k-mesh has 3,240 points, with 77 empty bands and a smearing of 0.1 eV.", "The remaining notes are on the crystal's structure and ground state.", "r²SCAN leaves the 4f electron of trivalent Ce at the Fermi level, which can make an insulator a metal. A partly filled 4f shell has several states in r²SCAN, and a calculation can end in one that is up to 0.1 eV per atom above the lowest.", "r²SCAN can give a metal moments that are too large, or that the real one lacks, and can choose the wrong order.", "r²SCAN puts the magnetic metals Cr, Fe and Co too low in energy beside many of their compounds, so this crystal's energy above the hull may be too high."], "caution": "The crystal's structure or ground state is in some doubt; see the notes after the results.", "structure": {"origin_choice": 2, "cell": {"a": 4.034, "c": 7.552}, "sites": [["Ce", "2c", 0.25, 0.25, 0.3263], ["Co", "2a", 0.75, 0.25, 0], ["Ge", "2c", 0.25, 0.25, 0.8325], ["H", "2b", 0.75, 0.25, 0.5]], "relaxed_in": "r²SCAN", "starting_structure": "a measured one from the Crystallography Open Database"}, "values": {"anisotropy_constant_MJ_per_m3": null}, "ground_state": {"method": "r²SCAN", "program": "dft", "energy_above_hull_meV_per_atom": 2, "magnetic_order": "ferrimagnetic", "kind_of_order_is_decided_in_this_method": false}, "notes_on_the_results": {"notes": ["Spin–orbit coupling is added to the collinear state by second variation. In r²SCAN the spin moments within atomic spheres are Ce ±0.76, Co ±1.22 μB. The magnetic atoms are taken to be those of Ce and Co.", "The easiest direction comes out as a. Spins along b cost 0.375 meV per magnetic atom more, and along c, the hardest, 0.421. The barrier between the first two is K = 1.96 MJ/m³, to within about 0.16 from the k-points and their smearing. The order has less symmetry than the crystal, and these directions are for one of its domains.", "Orbital moments within atomic spheres, in second variation, with the spins along a and then along b, and positive where parallel to the atom's spin: Ce −0.186 and −0.202; Co 0.069 and 0.066 μB.", "In the calculated order, Co spins are opposed in all of the Co–Co pairs at 2.85 Å and in none at 4.03 Å. In the calculated order, Ce spins are opposed in all of the Ce–Ce pairs at 3.88 Å and in none at 4.03 Å. The real crystal's pattern can be another.", "The remaining notes are on the crystal's structure and ground state.", "The magnetic order is undecided, since the lowest states are too close to rank with confidence.", "In its magnetic order, a distortion shifts atoms by up to 0.01 Å, which is averaged out in the structure that is given."]}, "run_times": {"this_property": ["r²SCAN single point with force-theorem magnetic anisotropy, 2 runs (8 atoms, 405 k-points, spin-polarised): 1.7 min and 3.7 min (3,240-point k-mesh for the non-self-consistent bands) on 16 vCPUs (AMD EPYC).", "pymatgen, Ewald sums of magnetic dipoles: 2 s on 4 vCPUs (Intel Xeon).", "Together these used 87 vCPU-minutes."]}}